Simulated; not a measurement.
{"formula": "C2H7FeO8P", "space_group": "P2_1/c", "property": "surface energy and band edges", "of": {"face": "(0 1 1)", "termination": "H (out of CH2O), with half a plane of O at 0.38 Å, O at 0.56 Å, H (out of CH2O) at 0.78 Å, CHPO (out of CHPO2) at 1.11 Å, O (out of CHPO2) at 1.51 Å, CHO (out of CH2O) at 1.73 Å, half a plane of O at 2.21 Å, H at 2.32 Å, CHO (out of CH2O) at 2.65 Å and O at 2.87 Å beneath it as cut"}, "method": {"name": "r²SCAN+U+rVV10 (U = 2.5 eV on Fe) on a slab", "program": "dft"}, "notes": ["The cut isn't flat, but goes round some atoms.", "The cut breaks 2.1 Fe–O (2.07 Å) bonds per nm², besides 10.4 H···O (1.54 to 1.80 Å) hydrogen bonds, for the two new faces together.", "In the slab, the orbitals that have a U started from the crystal's own filling. The free atoms were slightly shaken. The outer ions' other fillings weren't searched, and one may lie lower.", "The slab is bare and stoichiometric. A learned potential (PET-OMat) chose its cut and starting positions, from which r²SCAN+U+rVV10 relaxed it.", "The remaining notes are on the crystal's structure and ground state.", "In our tests on oxides, the gap in r²SCAN with a U missed measured ones by 0.5 eV on average, and was about as often too wide as too narrow.", "r²SCAN+U+rVV10 can choose the wrong magnetic order, or give one to a crystal that really has none."], "caution": "Some of these results are doubtful; see the notes after them.", "structure": {"cell": {"a": 5.64, "b": 15.359, "c": 7.762, "beta": 108.23}, "sites": [["Fe", "4e", 0.2344, 0.1335, 0.4798], ["H", "4e", 0.0126, 0.7253, 0.7552], ["H", "4e", 0.0389, 0.5693, 0.8283], ["H", "4e", 0.2165, 0.6304, 0.9756], ["H", "4e", 0.2113, 0.6951, 0.497], ["H", "4e", 0.273, 0.072, 0.9967], ["H", "4e", 0.4605, 0.5191, 0.1496], ["H", "4e", 0.4458, 0.5569, 0.714], ["C", "4e", 0.1381, 0.5726, 0.3588], ["C", "4e", 0.2044, 0.6685, 0.3647], ["P", "4e", 0.4856, 0.1818, 0.1658], ["O", "4e", 0.0207, 0.0427, 0.2819], ["O", "4e", 0.028, 0.7138, 0.2195], ["O", "4e", 0.0482, 0.6271, 0.8865], ["O", "4e", 0.2577, 0.5284, 0.4934], ["O", "4e", 0.2837, 0.1383, 0.0027], ["O", "4e", 0.437, 0.2227, 0.6692], ["O", "4e", 0.4556, 0.0441, 0.6605], ["O", "4e", 0.4948, 0.6342, 0.1563]], "relaxed_in": "r²SCAN+U+rVV10 (U = 2.5 eV on Fe)", "starting_structure": "a measured one from the Crystallography Open Database", "slab": {"atoms": 152, "thickness_A": 13.3, "surface_cell": {"a": 5.64, "b": 17.34, "gamma": 79.3}}}, "values": {"surface_energy_J_per_m2": null, "ionisation_energy_eV": null, "electron_affinity_eV": null}, "ground_state": {"method": "r²SCAN+U+rVV10", "program": "dft", "energy_above_hull_meV_per_atom": 92, "magnetic_order": "antiferromagnetic", "kind_of_order_is_decided_in_this_method": false}, "notes_on_the_results": {"notes": ["The slab, or the cell that it's set against, may not have kept the crystal's state of spins and orbitals. So its figures are unreliable, and none is given as a value.", "The remaining notes are on the crystal's structure and ground state.", "The magnetic order is undecided, since the lowest states are too close to rank with confidence."], "on_the_method": {"known_error": "None applies, since it gives no value."}}, "run_times": {"this_property": ["The learned potential PET-OMat, first guess at the structure, which DFT may not use (76 atoms): 14 s on 4 vCPUs (Intel Xeon).", "The learned potential PET-OMat, screening and relaxations of candidate slabs, 6 runs: from 11 s (at most 96 atoms) to 15 min (at most 200 atoms, 4 faces) on 16 vCPUs (AMD EPYC), summing to 38 min.", "r²SCAN+U+rVV10 relaxation in a fixed cell, 8 runs (spin-polarised): from 1.8 min (76 atoms, 32 k-points, 7 steps) to 21 min (228 atoms, 6 k-points, cell with vacuum, 23 steps) on 16 vCPUs (AMD EPYC), summing to 42 min.", "r²SCAN+U+rVV10 single point, 9 runs (spin-polarised): from 19 s (76 atoms, 6 k-points, cell with vacuum) to 3.1 min (228 atoms, 8 k-points, cell with vacuum) on 16 vCPUs (AMD EPYC), summing to 11 min.", "r²SCAN+U+rVV10 single point with band energies, 4 runs (spin-polarised): from 14 s (76 atoms, 10 k-points, bands at 1 k-point) to 10 min (228 atoms, 8 k-points, bands at 22 k-points, cell with vacuum) on 16 vCPUs (AMD EPYC), summing to 15 min.", "HSE06 single point with band energies (76 atoms, 10 k-points, bands at 1 k-point, spin-polarised): 46 s on 32 vCPUs (AMD EPYC).", "HSE06 single point (76 atoms, 6 k-points, spin-polarised, cell with vacuum): 68 min on 16 vCPUs (AMD EPYC).", "Together these used 46 vCPU-hours.", "These runs were for 3 cuts of its faces together."]}}